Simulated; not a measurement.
{"reaction": "Ti(nBu)Cl3 → TiCl3 + nBu", "what": "Loss of nBu from butyltrichlorotitanium as a radical, in the gas", "ligands": {"nBu": "butyl"}, "about": "Each species is calculated as one uncharged molecule in vacuum, in its lowest form found, whatever its form in a real solid, liquid or vapour. Molecules are chosen to fill series, and some have never been made.", "series": ["Loss of nBu from M(nBu)Cl3 as a radical, in the gas", "Loss of X from TiCl3X as a radical, in the gas"], "method": {"program": "The DFT code, in Gaussian basis sets, with all electrons and scalar relativity (X2C).", "structures": "Shapes, conformers and spins were searched with the learned potential OrbMol-v2. The lowest few of each spin were then relaxed in PBE0-D3(BJ), which also gave the harmonic vibrations. That used x2c-TZVPPall on C and H, and the energies' basis on other atoms.", "energies": "Single points on those structures, each with a search for lower electronic states, in x2c-TZVPPall (quadruple zeta from K on) with added diffuse functions, and with no counterpoise correction. Open shells are unrestricted, and so is a singlet where that lowers it. Each species has the spin that is lowest in ωB97M-V, which is the main method. ωB97M(2) is a double hybrid. Its second-order term can fail badly for a partly filled d shell, above all in the first row.", "CCSD(T)": "On restricted Hartree–Fock orbitals, in x2c-TZVPPall, plus MP2's change on going to x2c-QZVPPall with added diffuse functions. Hf to Hg instead have cc-pwCVTZ-PP and cc-pwCVQZ-PP, with core potentials. The valence is correlated, with any shells just under it, and the rest is frozen. It isn't extrapolated to a complete basis.", "thermal_terms": "An ideal gas at 1 bar, of rigid rotors with PBE0-D3(BJ)'s unscaled harmonic vibrations. The entropy of modes under about 100 cm⁻¹ is damped by Grimme's formula. Only one conformer counts, so entropies and free energies of floppy molecules are rough. All the methods share these terms, and the spin–orbit shift.", "charges_and_bond_orders": "Intrinsic charges and spin populations come from the DFT code's own form of intrinsic atomic orbitals, and bond orders are Wiberg–Mayer indices in similar orbitals.", "spin_orbit_coupling": "Only degenerate radicals' first-order lowering is counted, from their PBE0 orbitals, or for a free atom from the DFT code's built-in PBE atom."}, "check_against_measurements": "On 30 measured transition metals' bond enthalpies (nearly all to F, Cl or methyl, and none of them to Zr or Hf), ωB97M-V is off by a mean of 18 kJ/mol (4.8%), and passes the marks that were set beforehand. Its changes between like molecules are 23% off, and 47 of the 49 clear ones have the right sign. The other methods' mean errors are PBE0-D3(BJ) 3.7%, r²SCAN-D4 6.2%, ωB97M(2) 5.3%, CCSD(T) 3.8% on 25. CCSD(T)'s leaves out 1 case with a free Cu atom or opposed spins, withheld by a rule made after this check showed that such values can be far off.", "check_of_the_search": "Of 139 random reactions that were searched again, with 2.5 times the effort and other random starts, 0 of 263 species and 2 of 32 saddles came out over 4 kJ/mol lower. The largest fall in a barrier was 41 kJ/mol (13%). The reaction enthalpies moved by a mean of 0.1 kJ/mol (0.04%). That leaves out 1 whose repeat hadn't ended.", "doubts": ["Some of these results are doubtful; see the notes after them."], "products_less_reactants": {"enthalpy_at_298_K_kJ_per_mol": {"ωB97M-V": 197.0, "PBE0-D3(BJ)": 202.0, "r²SCAN-D4": 214.9, "ωB97M(2)": 217.9, "CCSD(T)": 224.3}, "agreement": "The 5 values agree on its sign. They span 27 kJ/mol, or 14% of ωB97M-V's.", "its_parts_kJ_per_mol": {"ωB97M-V electronic energy": 207.1, "spin–orbit shift": 0.0, "PBE0-D3(BJ) zero-point energy": -11.8, "heating to 298 K": 1.7}, "PBE0-D3(BJ)_entropy_at_298_K_J_per_mol_K": 187, "ωB97M-V_Gibbs_energy_at_1_bar_kJ_per_mol": {"298 K": 141, "500 K": 102, "700 K": 62}, "D3(BJ)_dispersion's_part_of_PBE0's_value_kJ_per_mol": 16.4}, "the_broken_bond_in_PBE0-D3(BJ)": {"ligand": "nBu", "distances_Å": {"Ti–C": 2.02}, "bond_order": 0.94, "relaxed_force_constant_N_per_m": 207, "ligand's_intrinsic_charge_e": -0.18, "ligand's_Bader_charge_e": -0.29, "electronic_energy_to_part_the_unrelaxed_fragments_kJ_per_mol": 253, "their_relaxation_afterwards_kJ_per_mol": {"the rest": -15, "the ligand": -25}}, "ceilings_on_the_rate": {"method": "A rough ceiling, as no path was searched: the equilibrium constant, times the rate at which the two products would rejoin if every collision of hard spheres 5 Å across did so, and at most kT/h. A barrier to rejoining, a change of spin or the need to line up makes the real rate lower, perhaps by powers of ten. It's the forward rate alone, in the high-pressure limit, so a small molecule at a reactor's pressure can be far slower, and a surface far faster. The rates aren't checked against measurements, and an error of 10 kJ/mol changes one 8-fold at 300 °C. The methods share their entropies, whose error can be tenfold too, and isn't in the spread.", "200 °C": {"log10_of_the_rate_per_s": {"ωB97M-V": -2.0, "PBE0-D3(BJ)": -2.6, "r²SCAN-D4": -4.0, "ωB97M(2)": -4.3, "CCSD(T)": -5.0}, "spread_across_methods_in_powers_of_ten": 3.0, "in_ωB97M-V": {"set_by": "the products' parting", "ΔH_kJ_per_mol": 196, "log10_of_the_prefactor_of_exp(−ΔH/RT)_per_s": 19.6}}, "300 °C": {"log10_of_the_rate_per_s": {"ωB97M-V": 1.8, "PBE0-D3(BJ)": 1.3, "r²SCAN-D4": 0.1, "ωB97M(2)": -0.1, "CCSD(T)": -0.7}, "spread_across_methods_in_powers_of_ten": 2.5, "in_ωB97M-V": {"set_by": "the products' parting", "ΔH_kJ_per_mol": 195, "log10_of_the_prefactor_of_exp(−ΔH/RT)_per_s": 19.5}}, "400 °C": {"log10_of_the_rate_per_s": {"ωB97M-V": 4.4, "PBE0-D3(BJ)": 4.0, "r²SCAN-D4": 3.0, "ωB97M(2)": 2.8, "CCSD(T)": 2.3}, "spread_across_methods_in_powers_of_ten": 2.1, "in_ωB97M-V": {"set_by": "the products' parting", "ΔH_kJ_per_mol": 194, "log10_of_the_prefactor_of_exp(−ΔH/RT)_per_s": 19.5}}}, "species": [{"species": "Ti(nBu)Cl3", "name": "butyltrichlorotitanium", "formula": "C4H9Cl3Ti", "spin": "singlet", "starts_relaxed": {"by the learned potential": 32, "by DFT, until clearly higher": 3}, "in_PBE0-D3(BJ)": {"bonds_to_the_centre": [{"ligand": "nBu", "count": 1, "distances_Å": {"Ti–C": 2.02}, "bond_order": 0.94, "relaxed_force_constant_N_per_m": 207, "ligand's_intrinsic_charge_e": -0.18}, {"ligand": "Cl", "count": 3, "distances_Å": {"Ti–Cl": 2.183}, "bond_order": 1.01, "relaxed_force_constant_N_per_m": 246, "ligand's_intrinsic_charge_e": -0.35}], "angles_degrees": {"C–Ti–Cl": [105], "Cl–Ti–Cl": [114]}, "centre's_charge_e": {"intrinsic": 1.24, "Bader": 2.0}, "dipole_moment_D": 2.34, "highest_filled_level_eV": -8.13, "orbital_gap_eV": 5.21, "zero_point_energy_kJ_per_mol": 328.2, "entropy_at_298_K_J_per_mol_K": 465, "strongest_harmonic_infrared_bands_[cm⁻¹,km/mol]": [[466, 53], [504, 142], [541, 92], [3046, 62], [3120, 73]], "atoms_Å": "Ti 0.000 0.000 0.000; C -2.963 3.348 3.257; C -2.236 2.017 3.197; C -1.589 1.767 1.838; C -0.853 0.440 1.777; H -2.278 4.179 3.071; H -3.755 3.398 2.505; H -3.422 3.508 4.234; H -2.932 1.200 3.416; H -1.465 1.977 3.973; H -0.897 2.586 1.617; H -2.362 1.802 1.065; H -1.516 -0.415 1.967; H -0.023 0.387 2.494; Cl 1.400 1.635 -0.360; Cl 0.971 -1.931 0.309; Cl -1.667 -0.065 -1.408"}}, {"species": "TiCl3", "name": "titanium trichloride", "formula": "Cl3Ti", "spin": "doublet", "⟨S²⟩_in_ωB97M-V": 0.753, "starts_relaxed": {"by the learned potential": 16, "by DFT, until clearly higher": 5}, "in_PBE0-D3(BJ)": {"bonds_to_the_centre": [{"ligand": "Cl", "count": 3, "distances_Å": {"Ti–Cl": 2.19}, "bond_order": 0.99, "relaxed_force_constant_N_per_m": 248, "ligand's_intrinsic_charge_e": -0.4}], "angles_degrees": {"Cl–Ti–Cl": [120]}, "centre's_charge_e": {"intrinsic": 1.18, "Bader": 1.81}, "centre's_intrinsic_spin_population": 1.08, "dipole_moment_D": 0.0, "highest_filled_level_eV": -7.67, "orbital_gap_eV": 4.49, "zero_point_energy_kJ_per_mol": 9.9, "entropy_at_298_K_J_per_mol_K": 333, "strongest_harmonic_infrared_bands_[cm⁻¹,km/mol]": [[503, 340]], "atoms_Å": "Ti 0.000 0.000 0.000; Cl 0.498 -2.129 0.122; Cl -1.982 0.623 -0.694; Cl 1.484 1.506 0.572"}}, {"species": "nBu", "name": "butyl radical", "formula": "C4H9", "smiles": "[CH2]CCC", "spin": "doublet", "⟨S²⟩_in_ωB97M-V": 0.753}], "notes_on_the_results": {"doubts": ["ωB97M-V's reaction energy is 27 kJ/mol below CCSD(T)'s 234 (both electronic), so the main value is unsure."]}, "run_times": ["search over shapes, conformers and spins, with the learned potential OrbMol-v2, 3 runs (4 to 17 atoms): 17 to 93 s each on 4 vCPUs (AMD EPYC).", "PBE0-D3(BJ) relaxations and vibrations, in the DFT code (17 atoms): 351 s on 8 vCPUs (AMD EPYC).", "single points in four functionals, with PBE0's charges and bond orders, in the DFT code (17 atoms): 370 s on 8 vCPUs (AMD EPYC).", "PBE0-D3(BJ) relaxations and vibrations, in the DFT code, 2 runs (4 to 13 atoms): 25 to 280 s each on 4 vCPUs (AMD EPYC).", "single points in four functionals, with PBE0's charges and bond orders, in the DFT code, 2 runs (4 to 13 atoms): 35 to 59 s each on 4 vCPUs (AMD EPYC).", "CCSD(T) in a triple-zeta basis, and MP2 in a quadruple-zeta one, in the DFT code (17 atoms): 671 s on 16 vCPUs (AMD EPYC).", "CCSD(T) in a triple-zeta basis, and MP2 in a quadruple-zeta one, in the DFT code, 2 runs (4 to 13 atoms): 103 to 104 s each on 8 vCPUs (AMD EPYC).", "PBE0-D3(BJ) single points of the two unrelaxed fragments, in the DFT code (4 atoms): 14 s on 4 vCPUs (AMD EPYC)."]}